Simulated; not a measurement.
{"formula": "K4ZnP2S8", "space_group": "P-1", "property": "relaxed structure and formation energy", "method": {"name": "r²SCAN+rVV10", "program": "dft"}, "notes": ["A learned potential took the relaxation's first steps, and DFT finished it. No distortion of lower symmetry was looked for, except any that an order of spins or orbitals brings, so the crystal may be unstable against one.", "The hull is built from a list of measured and predicted phases of these elements, in the same method. Most of those were relaxed by a learned potential and then loosely by DFT, which in a few left the potential's cell as it was.", "A label such as K1 counts that element's sites, in the structure's order.", "The formation energy is relative to bcc K, hcp Zn, black P (measured enthalpies usually start from red P or else from white P, which lies higher) and orthorhombic S₈.", "Our list of phases has no other structure of this formula, so none was compared.", "The gap in r²SCAN+rVV10 is typically 20 to 30% too narrow, by our tests."], "structure": {"cell": {"a": 6.414, "b": 6.659, "c": 9.035, "alpha": 89.37, "beta": 80.56, "gamma": 83.52}, "sites": [["K", "2i", 0.2393, 0.7818, 0.531], ["K", "2i", 0.3247, 0.3408, 0.1487], ["Zn", "1a", 0, 0, 0], ["P", "2i", 0.1598, 0.2794, 0.7431], ["S", "2i", 0.1454, 0.8051, 0.2018], ["S", "2i", 0.1896, 0.5518, 0.8292], ["S", "2i", 0.2538, 0.2643, 0.5178], ["S", "2i", 0.3279, 0.0584, 0.858]], "relaxed_in": "r²SCAN+rVV10", "before_relaxation": {"source": "a calculated one from the Open Quantum Materials Database", "space_group": "P-1", "cell": {"a": 6.478, "b": 6.849, "c": 9.197, "alpha": 88.28, "beta": 81.65, "gamma": 83.92}, "sites": [["K", "2i", 0.2497, 0.7732, 0.522], ["K", "2i", 0.3143, 0.346, 0.1456], ["Zn", "1a", 0, 0, 0], ["P", "2i", 0.1635, 0.2733, 0.7432], ["S", "2i", 0.1427, 0.8012, 0.1972], ["S", "2i", 0.2026, 0.5401, 0.8197], ["S", "2i", 0.2461, 0.2504, 0.5218], ["S", "2i", 0.3278, 0.0569, 0.862]]}}, "values": {"formation_energy_eV_per_atom": -1.003, "energy_above_hull_meV_per_atom": 30, "cohesive_energy_eV_per_atom": 3.48, "band_gap_eV": 2.74, "gap_is_direct": false, "least_direct_gap_eV": 2.87, "density_g_per_cm3": 2.37, "volume_Å3_per_atom": 25.22, "magnetic_order": "none", "dimensions_of_bonding": 3, "is_polar": false, "nearest_neighbours_Å": {"P–S": 2.02, "Zn–S": 2.35, "K–S": 3.07}, "neighbours": {"K1": "7 S at 3.07 to 3.65 Å [1 more S at 4.02 Å]", "K2": "8 S (7 at 3.19 to 3.39 and 1 at 3.87 Å) and 1 Zn at 3.65 Å [1 more S at 4.28 Å]", "Zn": "4 S (2 at 2.35 and 2 at 2.47 Å) [ZnS₄ square, angles 83 to 97°]", "P": "4 S at 2.02 to 2.09 Å", "S1": "1 P at 2.08 Å, 1 Zn at 2.47 Å (P–S–Zn 85°) and 3 K (1 at 3.13, 1 at 3.19 and 1 at 3.87 Å)", "S2": "1 P at 2.02 Å and 4 K at 3.07 to 3.39 Å", "S3": "1 P at 2.03 Å and 5 K at 3.19 to 3.44 Å", "S4": "1 P at 2.09 Å, 1 Zn at 2.35 Å (P–S–Zn 87°) and 3 K (1 at 3.24, 1 at 3.26 and 1 at 3.65 Å)"}, "shortest_distances_of_other_pairs_Å": {"K–P": 3.78, "K–K": 3.97}, "lowest_mixture_of_other_formulas": [{"formula": "K2PS4", "space_group": "P2_1/c", "share_of_atoms": 0.467, "formation_energy_eV_per_atom": -0.973, "structure_is_by_analogy": true}, {"formula": "K4P2S6", "space_group": "P2_1/c", "share_of_atoms": 0.4, "formation_energy_eV_per_atom": -1.123, "structure_is_from": "the Materials Project"}, {"formula": "ZnS", "space_group": "F-43m", "share_of_atoms": 0.133, "formation_energy_eV_per_atom": -0.973, "structure_is_from": "the Materials Project"}], "energy_above_that_mixture_meV_per_atom": 30}, "notes_on_the_results": {"notes": ["Through its 4 S, Zn shares edges with 2 P. Through its 4 S, P shares an edge with 1 Zn. That count leaves out K.", "No moments survive from a start with parallel spins.", "The band gap is indirect, from Γ to a point near k = (0.35, −0.27, 0.02). The least direct gap lies at a point near k = (0.3, −0.25, 0.11). Here k is in the reciprocal axes of the conventional cell."], "on_the_method": {"known_error": "On compounds with a large volume per atom in our tests, it missed measured formation enthalpies by 0.06 eV per atom and volumes by 1.7% on average. Its competing phases and elements may have used any of our builds. Put on one zero, their energies agreed within 0.13 meV per atom in nine of ten, but about one magnetic run in fifty ended in another state."}}, "run_times": {"relaxation_and_ground_state": ["The learned potential PET-MAD, first guess at the structure, which DFT may not use (15 atoms): 13 s on 4 vCPUs (AMD EPYC).", "r²SCAN+rVV10 single point, 2 runs (15 atoms): 14 s (112 k-points) and 15 s (24 k-points, spin-polarised) on 16 vCPUs (Intel Xeon).", "r²SCAN+rVV10 relaxation (15 atoms, 24 k-points, 8 steps): 13 s on 16 vCPUs (Intel Xeon).", "r²SCAN+rVV10 single point with band energies, 3 runs (15 atoms, 24 k-points): from 10 s (bands at 113 k-points) to 11 s (bands at 37 k-points) on 16 vCPUs (Intel Xeon), summing to 31 s.", "Together these used 20 vCPU-minutes."]}}